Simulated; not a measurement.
{"formula": "Zr5GaSb3", "space_group": "P6_3/mcm", "property": "electric field gradients and quadrupole couplings", "method": {"name": "r²SCAN", "program": "dft", "known_error": "In our tests on 74 crystals, 83 quadrupole couplings of various elements lay typically 10% from the measured ones, and within 25% four times in five, though small ones can be far off."}, "notes": ["The gradients are for atoms at rest. Vzz is the tensor's principal value of largest size. A coupling is the size of eQVzz/h, for the isotope's tabulated quadrupole moment Q (Stone, IAEA, INDC(NDS)-0833, 2021). A site's number counts its element's sites in the structure's order.", "Spin–orbit coupling is left out, which can move the gradients at and beside Sb. In our tests it moved some heavy elements' by next to nothing, and Bi's in Bi₂Se₃ by over half."], "caution": "Some of these results are doubtful; see the notes after them.", "values": {"sites": {"Zr1": {"Vzz_1e21_V_per_m2": -2.47, "asymmetry": 0.0, "isotope": "91Zr", "quadrupole_coupling_size_MHz": 10.5, "highest_NQR_line_MHz": 3.16}, "Zr2": {"Vzz_1e21_V_per_m2": -3.12, "asymmetry": 0.28, "isotope": "91Zr", "quadrupole_coupling_size_MHz": 13.3, "highest_NQR_line_MHz": 3.92}, "Ga": {"Vzz_1e21_V_per_m2": 4.55, "asymmetry": 0.0, "isotope": "69Ga", "quadrupole_coupling_size_MHz": 18.8, "highest_NQR_line_MHz": 9.4}, "Sb": {"Vzz_1e21_V_per_m2": -6.36, "asymmetry": 0.79, "Vzz_axis": "at right angles to c", "isotope": "121Sb", "quadrupole_coupling_size_MHz": 83.5, "highest_NQR_line_MHz": 22.9}}}, "structure": {"cell": {"a": 8.665, "c": 5.848}, "sites": [["Zr", "4d", "1/3", "2/3", 0], ["Zr", "6g", 0.2667, 0, 0.25], ["Ga", "2b", 0, 0, 0], ["Sb", "6g", 0.6102, 0, 0.25]], "relaxed_in": "r²SCAN", "starting_structure": "a calculated one from the Open Quantum Materials Database"}, "ground_state": {"method": "r²SCAN", "program": "dft", "energy_above_hull_meV_per_atom": 0, "magnetic_order": "none"}, "notes_on_the_results": {"notes": ["By Löwdin's projections, Sb's p orbital along the axis of Vzz holds 1.25 electrons, and the two across it 1.18 each on average. These counts move charge from anions to cations, so they compare only between sites with like neighbours, and to about 0.03 electron. In our tests an imbalance of under 0.2 electron followed the gradient poorly.", "At Zr1, Zr2 and Ga, a coarser mesh of k-points may change the gradient by up to a quarter, or by 0.04 × 10²¹ V/m² where it is small."]}, "run_times": {"this_property": ["r²SCAN single point with electric field gradients, 2 runs (18 atoms): 14 s (324 k-points) and 17 s (704 k-points) on 16 vCPUs (AMD EPYC).", "r²SCAN single point (18 atoms, 324 k-points): 17 s on 16 vCPUs (AMD EPYC).", "Together these used 13 vCPU-minutes."]}}